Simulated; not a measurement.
{"formula": "C15H13NiS4", "space_group": "P-1", "property": "relaxed structure and formation energy", "method": {"name": "r²SCAN+rVV10", "program": "dft", "known_error": "On molecular and organic crystals with hydrogen in our tests, none with a Hubbard U, it put 14 formation energies 0.1 eV per atom below their measured enthalpies, and made volumes 5% too small, on average. Its competing phases and elements may have used any of our builds. Put on one zero, their energies agreed within 0.13 meV per atom in nine of ten, but about one magnetic run in fifty ended in another state."}, "notes": ["The hull is built from a list of measured and predicted phases of these elements, in the same method. Most of those were relaxed by a learned potential and then loosely by DFT, which in a few left the potential's cell as it was.", "In our tests the cohesive energies of 22 transition metals missed by 0.4 eV per atom on average, and a compound carries its elements' errors in proportion.", "The formation energy leaves out zero-point energy, which matters with so much hydrogen.", "The cohesive energy is relative to free atoms, and not to free molecules.", "An organic compound can lie far above the hull and still keep, since its bonds change only over high barriers.", "The groups are judged by their atoms' distances, and leave out bonds to metals.", "A label such as C1 counts that element's sites, in the structure's order.", "Our list of phases has no other structure of this formula, so none was compared.", "Without a U, the gap in r²SCAN+rVV10 of a compound with moments on an open d shell can be several times too narrow.", "r²SCAN+rVV10 can choose the wrong magnetic order, or give one to a crystal that really has none."], "values": {"formation_energy_eV_per_atom": 0.036, "energy_above_hull_meV_per_atom": 204, "cohesive_energy_eV_per_atom": 4.91, "band_gap_eV": 0.76, "gap_is_direct": false, "least_direct_gap_eV": 0.8, "density_g_per_cm3": 1.78, "volume_Å3_per_atom": 10.72, "magnetic_order": "antiferromagnetic", "kind_of_order_is_decided_in_this_method": true, "net_moment_μB_per_formula_unit": 0.0, "covalent_groups_of_non_metals_per_formula_unit": {"C10H8S4": 1, "C5H5": 1}, "dimensions_of_bonding": 0, "is_polar": false, "nearest_neighbours_Å": {"C–H": 1.08, "C–C": 1.37, "C–S": 1.73, "Ni–C": 2.08}, "neighbours": {"Ni": "5 C at 2.08 to 2.12 Å and 2 S at 2.11 and 2.12 Å", "C1 and C7": "2 H at 1.09 Å (108° apart), 1 C at 1.49 to 1.50 Å and 1 S at 1.85 Å (C–C–S 111 to 112°)", "C2 and C3": "1 C at 1.37 Å and 2 S at 1.73 to 1.75 Å", "C4 and C8": "3 C at 1.40 to 1.50 Å", "C5, C10, C13 and C15": "1 H at 1.08 to 1.09 Å and 2 C at 1.39 to 1.40 Å (C–C–C 120 to 121°)", "C6, C9, C11, C12 and C14": "1 H at 1.08 Å, 2 C at 1.41 to 1.44 Å (C–C–C 107 to 109°) and 1 Ni at 2.08 to 2.12 Å", "H1, H2, H3, H4, H5, H6, H7, H8, H9, H10, H11, H12 and H13": "1 C at 1.08 to 1.09 Å", "S1 and S4": "1 C at 1.73 Å and 1 Ni at 2.11 to 2.12 Å (C–S–Ni 105°)", "S2 and S3": "2 C at 1.75 to 1.85 Å (104 to 105° apart)"}, "lowest_mixture_of_other_formulas": [{"formula": "CH4", "space_group": "I-43m", "share_of_atoms": 0.492, "formation_energy_eV_per_atom": -0.258, "structure_is_from": "the Materials Project"}, {"formula": "C", "share_of_atoms": 0.356}, {"formula": "NiS2", "space_group": "Pa-3", "share_of_atoms": 0.091, "formation_energy_eV_per_atom": -0.46, "structure_is_from": "the Materials Project"}, {"formula": "S", "share_of_atoms": 0.061}], "energy_above_that_mixture_meV_per_atom": 204}, "structure": {"cell": {"a": 8.692, "b": 9.082, "c": 10.209, "alpha": 86.88, "beta": 83.14, "gamma": 62.2}, "sites": [["Ni", "2i", 0.227, 0.2361, 0.2118], ["C", "2i", 0.0491, 0.0996, 0.7283], ["C", "2i", 0.0581, 0.6934, 0.9669], ["C", "2i", 0.0896, 0.2585, 0.9459], ["C", "2i", 0.1293, 0.8305, 0.3165], ["C", "2i", 0.1483, 0.8026, 0.451], ["C", "2i", 0.2116, 0.2946, 0.4084], ["C", "2i", 0.2721, 0.8001, 0.0808], ["C", "2i", 0.2801, 0.7826, 0.2265], ["C", "2i", 0.2958, 0.3765, 0.3303], ["C", "2i", 0.3124, 0.7277, 0.4966], ["C", "2i", 0.3174, 0.1184, 0.3922], ["C", "2i", 0.4467, 0.2521, 0.2596], ["C", "2i", 0.444, 0.7094, 0.2736], ["C", "2i", 0.4611, 0.092, 0.299], ["C", "2i", 0.461, 0.6814, 0.4073], ["H", "2i", 0.0682, 0.0165, 0.8127], ["H", "2i", 0.0324, 0.8406, 0.5213], ["H", "2i", 0.089, 0.355, 0.4703], ["H", "2i", 0.1497, 0.0308, 0.6486], ["H", "2i", 0.158, 0.9107, 0.0518], ["H", "2i", 0.2468, 0.509, 0.3189], ["H", "2i", 0.2886, 0.0222, 0.4367], ["H", "2i", 0.3232, 0.7048, 0.6013], ["H", "2i", 0.3891, 0.8044, 0.033], ["H", "2i", 0.4103, 0.3765, 0.5587], ["H", "2i", 0.4401, 0.3268, 0.7963], ["H", "2i", 0.4383, 0.0272, 0.7389], ["H", "2i", 0.4649, 0.7247, 0.8121], ["S", "2i", 0.0393, 0.6957, 0.7998], ["S", "2i", 0.0963, 0.268, 0.7737], ["S", "2i", 0.2713, 0.6176, 0.009], ["S", "2i", 0.2887, 0.1925, 0.0068]], "relaxed_in": "r²SCAN+rVV10", "before_relaxation": {"source": "a measured one from the Crystallography Open Database", "space_group": "P-1", "cell": {"a": 8.769, "b": 9.318, "c": 10.36, "alpha": 87.84, "beta": 83.58, "gamma": 62.42}, "sites": [["Ni", "2i", 0.2251, 0.2362, 0.2098], ["C", "2i", 0.0408, 0.1043, 0.7329], ["C", "2i", 0.057, 0.6935, 0.9672], ["C", "2i", 0.0875, 0.2556, 0.9479], ["C", "2i", 0.1352, 0.8265, 0.3124], ["C", "2i", 0.1564, 0.8001, 0.4443], ["C", "2i", 0.2154, 0.2896, 0.4033], ["C", "2i", 0.2784, 0.7923, 0.0801], ["C", "2i", 0.283, 0.7775, 0.2231], ["C", "2i", 0.2933, 0.3712, 0.3297], ["C", "2i", 0.3155, 0.7297, 0.4882], ["C", "2i", 0.3186, 0.1237, 0.3869], ["C", "2i", 0.4398, 0.2525, 0.2569], ["C", "2i", 0.4478, 0.7044, 0.271], ["C", "2i", 0.4573, 0.0965, 0.2959], ["C", "2i", 0.4612, 0.6809, 0.4024], ["H", "2i", 0.0458, 0.0368, 0.8075], ["H", "2i", 0.0588, 0.8316, 0.504], ["H", "2i", 0.1105, 0.3388, 0.4553], ["H", "2i", 0.1263, 0.0366, 0.6644], ["H", "2i", 0.1773, 0.8909, 0.0611], ["H", "2i", 0.2556, 0.4823, 0.3291], ["H", "2i", 0.2979, 0.0441, 0.4301], ["H", "2i", 0.325, 0.7149, 0.5768], ["H", "2i", 0.3802, 0.7998, 0.0411], ["H", "2i", 0.4304, 0.3683, 0.5674], ["H", "2i", 0.4526, 0.3279, 0.7868], ["H", "2i", 0.4548, 0.0036, 0.7343], ["H", "2i", 0.4873, 0.7284, 0.8057], ["S", "2i", 0.0412, 0.6948, 0.8017], ["S", "2i", 0.0931, 0.2638, 0.7775], ["S", "2i", 0.2714, 0.6176, 0.0084], ["S", "2i", 0.2844, 0.1917, 0.0065]]}}, "measured": ["Measured at an unlisted temperature: a = 8.769 Å, b = 9.318 Å, c = 10.360 Å, α = 87.84°, β = 83.58° and γ = 62.42° (New Journal of Chemistry, 2007; COD 7052161). The relaxed volume is 5.1% smaller. In the measured cell, the relaxed fractional coordinates put every atom but H within 0.10 Å of its measured place, and every H within 0.27 Å. A measured place of H is often rough, above all where it was found with X-rays, which hardly see H and put it too near the atom that it is bonded to."], "notes_on_the_results": {"notes": ["DFT reaches this structure both by itself and after a learned potential has taken the relaxation's first steps. No distortion of lower symmetry was looked for, except any that an order of spins or orbitals brings, so the crystal may be unstable against one.", "Its volume ends 5% smaller than in the measured structure from which it began. The calculation leaves out thermal and zero-point expansion.", "The strongest bonds, judged by their lengths, form separate NiC₁₅H₁₃S₄ groups, and the shortest contact between those is H–H at 2.33 Å. Between atoms other than H it is C–C at 3.41 Å.", "The formation energy is relative to ferromagnetic fcc Ni, graphite, H₂ molecules and orthorhombic S₈.", "The band gap is indirect, from the zone-boundary point k = (0.5, 0.5, 0.5) to Γ. The least direct gap lies at the zone-boundary point k = (0.5, 0.5, 0.5). Here k is in the reciprocal axes of the conventional cell."]}, "run_times": {"relaxation_and_ground_state": ["The learned potential PET-OMat, first guess at the structure, which DFT may not use (66 atoms): 40 s on 4 vCPUs (AMD EPYC).", "r²SCAN+rVV10 single point, 27 runs: from 19 s (66 atoms, 3×3×3 k-mesh, light settings) to 98 s (66 atoms, 64 k-points, spin-polarised) on 16 vCPUs, summing to 16 min.", "r²SCAN+rVV10 relaxation, 5 runs (66 atoms, spin-polarised): from 66 s (18 k-points, 9 steps) to 2.2 min (60 k-points, 7 steps) on 16 vCPUs, summing to 7.8 min.", "r²SCAN+rVV10 single point with band energies, 2 runs (66 atoms, 60 k-points, spin-polarised): 62 s (bands at 14 k-points) and 5.6 min (bands at 125 k-points) on 16 vCPUs.", "Together these used 8.1 vCPU-hours."]}}